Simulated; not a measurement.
{"formula": "Cd3ZnTe4", "space_group": "I-42m", "property": "point defect", "of": {"defect": "N on Te's site"}, "method": {"name": "r²SCAN+rVV10 supercell at one k-point, searched from several starting structures in PBEsol, corrected for its size, and set against HSE06's band edges", "program": "VASP 6.6.1, with our DFT code for the band edges and the permittivity, and pydefect 0.10.1 for the correction", "known_error": "Twenty-four acceptors' levels were 0.26 eV from measured ones on average, and mostly too deep; formation energies were 0.5 eV off for Schottky and Frenkel pairs, nearly all in halides, and a like calculation of neutral oxygen vacancies was 0.8 eV off."}, "notes": ["Charges from +1 to −1 were calculated, in a supercell of 48 atoms whose images lie 12.0 Å apart. There, at one mean-value k-point, away from Γ, VASP relaxed eight defect structures with PBEsol, and then, with r²SCAN+rVV10, the best at each charge that the defect held. A relaxation stops, often at its first step in the second functional, once it is predicted to gain under 4 meV more in the first or 8 meV in the second, and that gain is counted. One that runs out of steps may have up to 50 meV left. The size correction (after Kumagai and Oba) uses a static permittivity of 10.4 to 10.5 by axis.", "N₂ is taken as no richer than at 1000 K and 1 bar, and all else is at 0 K.", "Only the nearest neighbours are listed, so longer bonds may be left out.", "The remaining notes are on the crystal's structure and ground state.", "The gap in r²SCAN+rVV10 is typically 20 to 30% too narrow, by our tests.", "With spin–orbit coupling a gap in r²SCAN+rVV10 is usually too narrow, so it needn't be nearer the real one than the gap without."], "values": {"host_band_gap_eV": 1.71, "stable_charges": [0, -1], "transition_levels": [{"charges": "0/-1", "above_valence_band_eV": 0.06, "below_conduction_band_eV": 1.65, "kind": "shallow acceptor"}], "formation_energy_with_fermi_level_at_valence_band_top_eV": {"+1": 3.7, "0": 3.32, "-1": 3.38}, "formation_energy_with_fermi_level_in_mid_gap_eV": 2.52, "growth_for_these_energies": {"favours_the_defect": "most", "chemical_potentials_from_elements_at_0_K_eV": {"N": -1.03, "Te": -1.03}, "in_equilibrium_with": ["elemental Cd", "N₂ gas at 1000 K and 1 bar", "solid ZnTe from the Materials Project"]}}, "structure": {"cell": {"a": 6.409, "c": 12.79}, "sites": [["Cd", "2a", 0, 0, 0], ["Cd", "4d", 0, 0.5, 0.25], ["Zn", "2b", 0, 0, 0.5], ["Te", "8i", 0.2377, 0.2377, 0.3803]], "relaxed_in": "r²SCAN+rVV10", "starting_structure": "a calculated one from the Alexandria database"}, "ground_state": {"method": "r²SCAN+rVV10", "program": "our DFT code", "energy_above_hull_meV_per_atom": 4, "magnetic_order": "none"}, "notes_on_the_results": {"notes": ["Aligned by the mean electrostatic potential, HSE06's valence-band top lies 0.23 eV below r²SCAN+rVV10's, and its conduction-band bottom 0.19 eV above r²SCAN+rVV10's, whose gap is 1.29 eV with the supercell's settings. These values leave out spin–orbit coupling, which narrows the ground state's gap by 0.27 eV. Unless it is said below, a deep level stays put while those edges move, so its depth changes by that edge's shift.", "The level (0/−1) is shallow: no deeper state of its hole was found by a search that began in PBEsol, and a hydrogen-like model with a calculated band mass of 0.5 free-electron masses binds it by roughly 0.062 eV. No positive state was found to be stable in the gap (though the crossing (+1/−1) lies only 0.16 eV inside the valence band).", "At a charge of −1, it has 1 Zn at 1.95 Å and 3 Cd at 2.21 Å, where Te had 1 Zn at 2.64 Å and 3 Cd at 2.82 Å.", "At a charge of +1 it or the atoms near it can rearrange, but the best such structure that was found misses being stable by 0.38 eV where it comes nearest: it has 1 Zn at 1.99 Å, 1 Te at 2.16 Å and 2 Cd at 2.27 Å, where Te had 1 Zn at 2.64 Å and 3 Cd at 2.82 Å (of which 1 Cd is now 4.81 Å away), and lies 1.3 Å off the site, and one Te atom has moved 1.0 Å towards the defect's site.", "These energies put the crystal 4 meV per atom above its competing phases of other formulas, which is within the functional's error, so it is taken as level with them, which narrows the chemical potentials' range or fixes them."]}, "run_times": {"this_property": ["Our DFT code, r²SCAN single point, 2 runs (8 atoms): 5 s (32 k-points) and 12 s (147 k-points) on 4 vCPUs (Intel Xeon).", "Our DFT code, r²SCAN single point with band energies, 3 runs (8 atoms): from 6 s (32 k-points, bands at 3 k-points) to 19 s (32 k-points, bands at 39 k-points) on 4 vCPUs, summing to 40 s.", "Our DFT code, HSE06 single point (8 atoms, 75 k-points): 46 s on 16 vCPUs (Intel Xeon).", "Our DFT code, r²SCAN DFPT Γ-point phonons, permittivity and Born charges with their ground state (8 atoms, 5×5×5 k-mesh, 7×7×7 k-mesh for the density and further k-points of its own for the field's response): 4.1 min on 4 vCPUs (Intel Xeon 6975P-C).", "pydefect, finite-size charge corrections, 7 runs: 2 to 3 s each on 4 vCPUs (AMD EPYC), summing to 19 s.", "Its runs, timed or not, include those on the perfect crystal, and any on an element, but not those behind its hull of competing phases."]}}